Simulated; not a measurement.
{"formula": "Sr2HoCu2GaO7", "space_group": "Ima2", "property": "Bader charges", "method": {"name": "r²SCAN+U (U = 3 eV on Cu), with Bader's analysis of the density", "program": "our DFT code", "known_error": "In our tests on ten compounds of lanthanides with 4f in the core, our DFT code's charge on the lanthanide was 0.03 to 0.08 e higher than VASP's, and no other element's differed by more."}, "notes": ["Sites are numbered by element in the order of the structure's list, and are given only where an element's atoms differ by 0.05 e or more.", "A Bader charge is not an oxidation state: in a salt it's usually smaller, and in an alloy it also counts how the atoms share the space.", "Our own script averages the atoms' charges, and gives any maximum of the density on a bond between two like atoms of a non-metal or metalloid to those atoms.", "The remaining notes are on the crystal's structure and ground state.", "Ho is calculated as trivalent, with its 4f electrons held in the core, so their moment and levels are left out. Its PAW file is pslibrary's, regenerated with an added f projector that was set by agreement with VASP.", "In our tests on ten oxides and oxychlorides of divalent Cu, the gap in r²SCAN with a U missed measured ones by 0.4 eV on average, and was from 1.0 too narrow to 0.4 too wide.", "r²SCAN+U can choose the wrong magnetic order, or give one to a crystal that really has none."], "values": {"mean_charges_e": {"Sr": 1.61, "Ho": 2.2, "Cu": 1.1, "Ga": 1.84, "O": -1.35}, "charges_of_unlike_sites_e": {"O1": -1.4, "O2": -1.31, "O3": -1.31, "O4": -1.41}, "mean_basin_volumes_Å3": {"Sr": 16.3, "Ho": 12.4, "Cu": 9.6, "Ga": 9.6, "O": 13.4}}, "structure": {"cell": {"a": 22.831, "b": 5.464, "c": 5.374}, "sites": [["Sr", "8c", 0.1505, 0.0153, 0], ["Ho", "4a", 0, 0, 0.0024], ["Cu", "8c", 0.0718, 0.5007, 0.0035], ["Ga", "4b", 0.25, 0.5702, 0.9602], ["O", "4b", 0.25, 0.6172, 0.6104], ["O", "8c", 0.0613, 0.2408, 0.2446], ["O", "8c", 0.0636, 0.7592, 0.763], ["O", "8c", 0.1759, 0.0419, 0.5247]], "relaxed_in": "r²SCAN+U (U = 3 eV on Cu)", "starting_structure": "a calculated one from the Materials Project"}, "ground_state": {"method": "r²SCAN+U", "program": "our DFT code", "energy_above_hull_meV_per_atom": 0, "magnetic_order_without_4f_moments": "antiferromagnetic"}, "run_times": {"this_property": ["Our DFT code, r²SCAN+U single point with Bader charges (26 atoms, 147 k-points, spin-polarised): 1.8 min on 16 vCPUs (AMD EPYC)."]}}